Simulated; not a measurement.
{"formula": "SrCaAl4", "space_group": "F-43m", "property": "orbital make-up of the electronic states", "method": {"name": "r²SCAN, with Löwdin's projections of the states", "program": "our DFT code", "known_error": "In our tests on 61 crystals, our DFT code and VASP agreed within 0.05 eV on a centre and 1 point on a share nine times in ten, but another choice of orbitals often changes a share by 10 to 60% of itself, and typically moves a centre by 0.1 eV, or by 0.3 for an early metal's d and 0.7 for a metal's p."}, "notes": ["Our DFT code projects the states on free atoms' orbitals, made orthogonal by Löwdin's method, and our own script averages over energy, so counts and shares are approximate.", "A shell's centre is the mean energy of the middle 80% of its filled states, over all its element's atoms, and its marks are the means around their 10% and 90% points. Its count includes its share of the bonds, so a formally empty shell has one too.", "Energies are from the Fermi level, and states are counted down to −17 eV. A shell may have gaps between its marks, so its centre is a mean and needn't be a level. Weight in a distant band can pull a mark far out, and the centre too.", "Densities of states are of both spins, and are converged to about 5%, except beside narrow peaks and in dips. Those at the Fermi level are averaged over about 0.1 eV, so beside a steep edge they take in its tail.", "The rest of the states lies in shells that aren't named, such as most elements' outer s, or in no orbital, as between the atoms. Most metals' empty p shells aren't projected on, so their neighbours' counts and shares take in part of that weight.", "The empty d shells of Sr and Ca are projected on for the shares, and not for the counts.", "The d shells of Sr and Ca are wide enough to take in part of the neighbours' states, so their weight at the Fermi level can be too high."], "values": {"filled_shells": {"Al 3p": {"electrons_per_atom": 2.5, "centre_eV": -2.61, "lower_mark_eV": -6.4, "upper_mark_eV": -0.5}}, "states_at_the_fermi_level_per_eV_per_atom": 0.44, "mean_states_per_eV_per_atom_in_ranges_from_the_fermi_level": {"−1.5 to 0 eV": 0.5, "−0.3 to 0 eV": 0.58, "0 to 0.3 eV": 0.38, "0 to 1.5 eV": 0.37}, "shares_at_the_fermi_level_percent": {"Al 3p": 53, "Sr 4d": 16, "Ca 3d": 14, "the rest": 16}, "states_at_the_fermi_level_per_eV_per_atom_of_its_element": {"Sr 4d": 0.43, "Ca 3d": 0.38, "Al 3p": 0.35}}, "structure": {"cell": {"a": 8.127}, "sites": [["Sr", "4a", 0, 0, 0], ["Ca", "4c", 0.25, 0.25, 0.25], ["Al", "16e", 0.6248, 0.6248, 0.6248]], "relaxed_in": "r²SCAN", "starting_structure": "a calculated one from the Materials Project"}, "ground_state": {"method": "r²SCAN", "program": "our DFT code", "energy_above_hull_meV_per_atom": 18, "magnetic_order": "none"}, "notes_on_the_results": {"notes": ["Within 1.5 eV of the Fermi level the density of states, per eV and atom and averaged over about 0.1 eV, is highest (0.63) at −0.25 eV. It stays above half of that from −0.62 to +0.88 eV. Within 1.5 eV of the Fermi level it is lowest (0.20) at +1.05 eV."]}, "run_times": {"this_property": ["Our DFT code, r²SCAN single point with density of states, 2 runs (6 atoms, 8×8×8 k-mesh, 14×14×14 k-mesh for the density of states): 17 to 19 s each on 4 vCPUs (AMD EPYC).", "Of these, the runs added for the analysis of the shells (methods run: r²SCAN) used 76 vCPU-seconds.", "Of these, the runs added for the analysis of the Fermi level (methods run: r²SCAN) used 68 vCPU-seconds.", "A calculation may also rest on runs that weren't added for it."]}}